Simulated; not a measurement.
{"what": "Modifying a surface, as before an etch: added F, on bare Si(100), with buckled dimers (p(2×2))", "coverage": "8 F atoms in the cell, which is 6.8 per nm², or 1 for each (1×1) cell of the unreconstructed face", "series": "The coverage changes, through 2, 4, 6, 8, 10, 12, 16 and 20 in the cell.", "method": "Plane-wave PAW DFT in our DFT code, with a smooth cutoff centred on 570 eV, a Γ-centred 3×3 mesh, a dipole correction, and Gaussian smearing of 0.02 eV, extrapolated to zero. Slabs and gases were relaxed in r²SCAN+rVV10. RPBE, rev-vdW-DF2 and HSE06 are single points on the r²SCAN+rVV10 structures and lattice, and of those only rev-vdW-DF2 has dispersion. The cell keeps the untreated lattice, so a modified layer can be strained. Energies have no zero-point, thermal or spin–orbit terms, and none is a barrier. Each slab's energy had a search for lower electronic states, spin-polarised ones included (a lighter one in HSE06). Each gas is the lowest of a few shapes, in each functional's own lowest spin, which needn't be the measured ground state.", "starting_surface": "H₁₆Si₅₆, over 118.2 Å². The slab was cut from the bulk crystal, with 7 atomic layers and an H-capped back. The lowest 2 layers and their H are held. The p(2×2) buckling stands in for the real face's closely related c(4×2).", "search": "Basin hopping with short anneals, on the learned potentials PET-MAD-XS and PET-MAD-S (1.6), which have no spin, tried 8,462 structures, with the added atoms on the surface, in its bonds and beneath it. The lowest structures on like materials, from other starting surfaces and with other added elements were also tried here, first on a learned potential. The surface's own atoms could move, but none was added or lost. A structure didn't count if a molecule had come off, if two like added atoms had bonded, if one lay among the held atoms, or if it stood over 6 Å above the starting top. DFT calculated 16 of them and relaxed 2, with PET-MAD-S choosing the optimiser's steps. The lowest in this cell needn't be the real surface's form, nor one that it can reach.", "known_errors": "This kind's check against measurements passed for structures, and missed for energies and levels. In r²SCAN+rVV10, 25 bond lengths of adatoms on metals, Si and Ge were off by a mean 1.3% (0.03 Å), and the commonest site was right in all 30 layers, though for I on Ni(100) the lowest structure was a rebuilt one, and not the measured overlayer. It overbound H, O, Cl and I on metals by a mean 12% of the bond to the free atom (0.41 eV in 14 cases, against a mark of 8%), and by 28% in the four with a halogen. On those 14, rev-vdW-DF2 erred by 12% and RPBE by 5%. They take the lowest calculated coverage, which can be below the measured one. In r²SCAN+rVV10, eight changes of a work function, ionisation energy or electron affinity were off by a mean 38% (0.51 eV, against a mark of 25%), and 11 of 12 measured signs were right. The largest error was 87% (2.6 eV), for O on diamond, where the search found a rebuilt layer that the real surface needn't have. No binding energy was checked on a semiconductor. Against nine measured enthalpies of reactions among main-group gases, the bare electronic energies were off by a mean 2% (0.16 eV) in r²SCAN+rVV10, 8% in RPBE, 5% in rev-vdW-DF2 and 2% in HSE06. Against four of tungsten's fluorides, which also lack spin–orbit coupling, r²SCAN+rVV10 overbound by a mean 7% (0.9 eV). Removal energies haven't been checked against measurements, and aren't etch rates. They can jump by several eV between coverages, with how well the hole heals. Of about 1,600 whose remaining atoms another calculation also reached, a fifth were over 10% lower with the rest in its lowest known form. RPBE's removal energies can be far below the others'. In one test each on Si, TiN and HfO₂, relaxing the slabs in RPBE at its own volume raised them by 1, 5 and 19% (up to 0.65 eV), which closed under a fifth of that difference. A second search, twice as hard and from another seed, ended over 0.05 eV a cell above or below the first in 3 of 78 plain overlayers, and in 33 of 76 rebuilt layers. Those 33 differed by a median 3% of the mean reaction energy (0.04 eV), and four by over 10%. On the same structures and one k-point, VASP differed from our DFT code by a mean 0.7% in both 173 reaction energies (0.01 eV) and 100 removal energies (0.03 eV).", "lowest_structure_in_r²SCAN+rVV10": "The added atoms lie on the surface, and break none of its back bonds.", "reaction_energies_eV (negative is downhill)": [{"reaction": "1/2 F₂(g) → F(surface)", "mean_from_the_starting_surface": {"r²SCAN+rVV10": -4.87, "RPBE": -4.38, "rev-vdW-DF2": -4.59, "HSE06": -4.78}, "methods_on_its_sign": "they agree", "mean_from_6_to_8_in_the_cell": {"r²SCAN+rVV10": -4.88, "RPBE": -4.39, "rev-vdW-DF2": -4.6, "HSE06": -4.79}}, {"reaction": "F(g) → F(surface)", "mean_from_the_starting_surface": {"r²SCAN+rVV10": -5.73, "RPBE": -5.36, "rev-vdW-DF2": -5.77, "HSE06": -5.55}, "methods_on_its_sign": "they agree"}, {"reaction": "HF(g) → F(surface) + 1/2 H₂(g)", "mean_from_the_starting_surface": {"r²SCAN+rVV10": -2.06, "RPBE": -1.68, "rev-vdW-DF2": -1.88, "HSE06": -1.87}, "methods_on_its_sign": "they agree"}], "taking_off_an_atom": {"about": "The energy to take one atom of the surface into the gas, alone or with ligands from within 5 Å. PET-MAD-S ranked up to 12 unlike atoms that have enough within that reach, mostly with only their own and the nearest others, and DFT relaxed what the easiest of those left behind. That had no further search, so each value is an upper bound on its reaction's energy in this cell. A lone atom was taken from a modified site. Bonds and moves are net changes, since a like atom can drop into the hole. Only these products were tried.", "from_this_surface": [{"leaves_as": "SiF(g)", "its_unpaired_electrons_in_r²SCAN+rVV10": 1, "energy_eV": {"r²SCAN+rVV10": 6.08, "RPBE": 5.13, "rev-vdW-DF2": 5.54, "HSE06": 5.99}, "methods_on_the_sign": "they agree", "bonds_cut": {"Si–Si": 3}, "its_ligands": "It had 1 of its 1 ligand already.", "atoms_tried": 3, "largest_move_of_the_rest_Å": 1.43}, {"leaves_as": "SiF₂(g)", "its_unpaired_electrons_in_r²SCAN+rVV10": 0, "energy_eV": {"r²SCAN+rVV10": 4.92, "RPBE": 3.71, "rev-vdW-DF2": 4.12, "HSE06": 4.66}, "methods_on_the_sign": "they agree", "bonds_cut": {"Si–Si": 3, "Si–F": 1}, "its_ligands": "It had 1 of its 2 ligands, and took 1 from other atoms.", "atoms_tried": 3, "largest_move_of_the_rest_Å": 0.42}, {"leaves_as": "SiF₄(g)", "its_unpaired_electrons_in_r²SCAN+rVV10": 0, "energy_eV": {"r²SCAN+rVV10": 4.25, "RPBE": 3.32, "rev-vdW-DF2": 3.76, "HSE06": 4.15}, "methods_on_the_sign": "they agree", "bonds_cut": {"Si–F": 3, "Si–Si": 3}, "its_ligands": "It had 1 of its 4 ligands, and took 3 from other atoms.", "atoms_tried": 3, "largest_move_of_the_rest_Å": 0.61}], "from_the_starting_surface": [{"leaves_as": "Si(g)", "its_unpaired_electrons_in_r²SCAN+rVV10": 2, "energy_eV": {"r²SCAN+rVV10": 6.2, "RPBE": 5.56, "rev-vdW-DF2": 5.83, "HSE06": 6.2}, "methods_on_the_sign": "they agree", "bonds_cut": {"Si–Si": 3}, "atoms_tried": 4, "largest_move_of_the_rest_Å": 0.83}]}, "the_modified_layer": {"about": "All in r²SCAN+rVV10, as means over each group. For the surface's own atoms, two numbers are the values before and after the modification. Bonds are judged by distance. A back bond joins two of the starting surface's atoms, other than H and terminal groups, and counts as broken once it's 25% longer or another atom has gone into it. ICOHP (more negative for a stronger covalent bond, and not a bond energy) and the bond order ICOBI come from our DFT code's own, still provisional projection, and compare only between bonds of the same elements. Bader's charges are left out where their basins are in doubt. Löwdin's depend on the projection, and show only trends.", "added_atoms": [{"atoms": "8 F, bonded to 1 Si", "height_over_those_Å": 1.5, "Bader_charge_e": -0.87, "Löwdin_charge_e": -0.46, "F–Si": {"length_Å": 1.601, "ICOHP_eV": -8.17, "ICOBI": 0.67}}], "lowest_and_highest_added_atom_over_the_starting_top_Å": [1.21, 1.21], "mean_distance_to_the_nearest_like_added_atom_Å": {"F": 3.52}, "the_surface's_atoms": [{"atoms": "8 Si, bonded to 1 F of the added atoms", "rise_Å": 0.07, "Bader_charge_e": [-0.01, 0.89], "change_of_Löwdin_charge_e": 0.63, "back_bonds_an_atom": {"before": 3.0, "kept": 3.0}, "kept_back_bonds": {"to": "Si", "length_Å": [2.352, 2.377], "ICOHP_eV": [-5.59, -5.5], "ICOBI": [1.001, 0.877]}}], "broken_back_bonds_in_the_cell": 0}, "levels_eV": {"about": "The edges are the highest filled and lowest empty levels on the mesh, from the vacuum over the top face. The whole slab's are often states of its untreated back. They are a thin slab's, which may be surface states, and aren't the bulk's ionisation energy or electron affinity.", "edges": {"r²SCAN+rVV10": {"before": {"whole_slab": [-5.34, -4.99]}, "after": {"whole_slab": [-6.71, -5.48]}}, "HSE06": {"before": {"whole_slab": [-5.5, -4.79]}, "after": {"whole_slab": [-7.08, -5.41]}}}, "rise_of_the_vacuum_level_over_the_held_atoms'_potential": {"r²SCAN+rVV10": 1.19, "RPBE": 1.18, "rev-vdW-DF2": 1.24, "HSE06": 1.34}}, "other_structures": {"others_that_r²SCAN+rVV10_relaxed_to_within_0.01_to_0.2_eV_a_cell": 0}, "structure": {"about": "Relaxed in r²SCAN+rVV10, in Cartesian Å, and without its 48 deepest atoms.", "cell": [[10.872, 0.0, 0.0], [0.0, 10.872, 0.0], [0.0, 0.0, 29.0]], "added": ["F 2.83 5.32 12.43", "F 8.27 10.76 12.43", "F 0.11 2.61 12.43", "F 5.55 8.04 12.43", "F 2.61 0.11 12.43", "F 8.04 5.55 12.43", "F 5.32 2.83 12.43", "F 10.76 8.27 12.43"], "others": ["Si 3.22 4.93 10.93", "Si 8.66 10.37 10.93", "Si 0.50 2.22 10.93", "Si 5.94 7.65 10.93", "Si 2.22 0.50 10.93", "Si 7.65 5.94 10.93", "Si 4.93 3.22 10.93", "Si 10.37 8.66 10.93", "Si 4.13 6.74 9.73", "Si 9.57 1.30 9.73", "Si 1.41 4.02 9.73", "Si 6.85 9.46 9.73", "Si 4.02 1.42 9.73", "Si 6.74 4.13 9.73", "Si 1.30 9.57 9.73", "Si 9.46 6.85 9.73", "Si 0.00 5.44 8.46", "Si 2.72 8.15 8.46", "Si 5.44 0.00 8.46", "Si 8.15 2.72 8.46", "Si 0.00 0.00 8.26", "Si 2.72 2.72 8.26", "Si 5.44 5.44 8.26", "Si 8.15 8.15 8.26"]}, "second_search": {"method": "A random sample of series was searched again, twice as hard and from another seed, with the same DFT. The rest of this record is the first search's.", "lowest_structure_in_r²SCAN+rVV10": "The added atoms lie on the surface, and break none of its back bonds.", "mean_energy_of 1/2 F₂(g) → F(surface), eV": {"r²SCAN+rVV10": -4.87, "RPBE": -4.38, "rev-vdW-DF2": -4.59}, "rise_of_the_vacuum_level_eV": {"r²SCAN+rVV10": 1.19, "RPBE": 1.18, "rev-vdW-DF2": 1.24}}, "run_times": ["r²SCAN+rVV10 relaxation of the starting surface in our DFT code, with other functionals' single points (72 atoms): 426 s on 16 vCPUs (AMD EPYC).", "r²SCAN+rVV10 relaxations of a gas in our DFT code, with other functionals' single points, 8 runs (1 to 5 atoms): 29 to 1,851 s each on 8 vCPUs (AMD EPYC).", "r²SCAN+rVV10 relaxations with the treatment undone, in our DFT code (72 atoms): 396 s on 16 vCPUs (AMD EPYC).", "r²SCAN+rVV10 relaxations of the surfaces that products leave behind, in our DFT code, with other functionals' single points, 3 runs (71 to 78 atoms): 1,084 to 4,423 s each on 16 vCPUs (AMD EPYC, Intel Xeon).", "HSE06 single points in our DFT code, from r²SCAN+rVV10's states, 2 runs (71 to 75 atoms): 52 to 124 s each on one H200.", "basin hopping on the learned potentials PET-MAD-XS and PET-MAD-S (1.6), 4 runs (80 atoms): 947 to 2,085 s each on 16 vCPUs (AMD EPYC, Intel Xeon).", "r²SCAN+rVV10 relaxations of a coverage's candidates in our DFT code, with other functionals' single points, 2 runs (80 atoms): 659 to 902 s each on 16 vCPUs (AMD EPYC).", "relaxations with a learned potential, and not DFT, 2 runs (80 atoms): 1 s each on one shared H100."]}